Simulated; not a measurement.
{"material": "amorphous Al₄₉Mg₂₆Si₁₃Y₁₂ oxide", "family": "silicate glasses and oxynitrides", "design": {"base": "Al", "second": "Si", "second_percent": 13, "third": "Y", "third_percent": 12, "fourth": "Mg", "fourth_percent": 26, "nitrogen": 0}, "nominal_atomic_percent": {"Al": 20.12, "Mg": 10.68, "O": 58.93, "Si": 5.34, "Y": 4.93}, "method": "The learned potential PET-MAD-S 1.6 cooled 6 melts of about 100 atoms (starting temperature 3000 to 3900 K) at 65 to 86 K/ps, with its pressure corrected to DFT's, to 45% of their starting temperature, and then to 300 K in a few ps. r²SCAN+rVV10 then relaxed each glass's atoms and volume at 0 K. Springs kept the hot anions from pairing. So fast a quench leaves more disorder than a real glass has, and the composition may really crystallise or unmix. VASP then calculated the cells in r²SCAN+rVV10 at one k-point, without spin. A cell counts as relaxed if no force is over 0.15 eV/Å. A learned potential proposes how the ions follow a strain or a field, and directions in which it slides are pinned. That can leave one cell's modulus a fifth too high. The moduli are Voigt's averages, an upper bound. Neighbours are counted within 1.32 times the cation's usual distance to its three nearest anions, and their means are over the cations. The mean bond length averages each kind of bond's median. The formation energy is from the elements' crystals and molecules, whose runs had their own cutoff and k-meshes, with no correction. The electrons' responses are plain r²SCAN's. The spectrum is of independent electrons on a finer mesh, with the empty bands raised by HSE06's shift. Tauc's line is fitted where α is 30,000 to 200,000 per cm, and no gap is given where it ends well below the cells' lowest transitions. The index is at 633 nm, from ε∞ in a finite field, with that spectrum's dispersion.", "check_against_measurements": {"summary": "Against measurements on dense films and bulk glasses of oxides and oxynitrides, this method's mean error, and its root-mean-square error in a change, were: density 1% low and 5% (45 cases); Young's modulus 18% low and 21% (29 cases); index 1% high and 3% (34 cases); dielectric constant κ 3% low and 37% (76 cases); Tauc gap 13% low and 23% (31 cases, and 1 with no value). Over amorphous materials of all sorts, they were 1% high and 2% for 50 bond lengths, and 1% high and 13% for 53 coordination numbers. No formation energy or thermal conductivity was compared.", "properties": {"density": {"bar": "met", "least_change_taken_as_resolved": "12%"}, "Young's modulus": {"bar": "missed, with an error in a change of 21% (23% among films), against a bar of 11% and 64% for predicting no change", "least_change_taken_as_resolved": "26%"}, "refractive index": {"bar": "missed, with an error in a change of 4.1% among films, against a bar of 3.5% and 19% for predicting no change", "least_change_taken_as_resolved": "7%"}, "dielectric constant κ": {"bar": "missed, with an error in a change of 37% (45% among films), against a bar of 15% and 90% for predicting no change", "least_change_taken_as_resolved": "45%"}, "Tauc gap": {"bar": "missed, with an error in a change of 23%, against a bar of 9% and 39% for predicting no change", "least_change_taken_as_resolved": "26%"}, "mean bond length": {"bar": "missed, with an error in a change of 2.7% among films, against a bar of 2% and 22% for predicting no change", "least_change_taken_as_resolved": "4%"}, "mean coordination number": {"bar": "missed, with an error in a change of 13% (15% among films), against a bar of 10% and 69% for predicting no change", "least_change_taken_as_resolved": "17%"}}}, "density_g_per_cm3": {"mean": 3.335, "standard_error": 0.036, "cells": 6}, "youngs_modulus_gpa": {"mean": 124.852, "standard_error": 5.454, "cells": 6}, "refractive_index": {"mean": 1.692, "standard_error": 0.009, "cells": 4}, "static_dielectric_constant": {"mean": 9.353, "standard_error": 0.513, "cells": 4}, "tauc_gap_ev": {"mean": 5.624, "standard_error": 0.028, "cells": 4}, "mean_coordination": {"mean": 4.776, "standard_error": 0.023, "cells": 6}, "mean_bond_length_angstrom": {"mean": 1.929, "standard_error": 0.004, "cells": 6}, "formation_energy_ev_per_atom": {"mean": -3.216, "standard_error": 0.008, "cells": 6}, "reuss_lower_bound_on_youngs_modulus_gpa": 114.537, "neighbours": {"Al": {"O": {"number": 4.355, "median_distance_angstrom": 1.784}}, "Mg": {"O": {"number": 4.984, "median_distance_angstrom": 2.041}}, "O": {"Al": {"number": 1.493, "median_distance_angstrom": 1.784}, "Mg": {"number": 0.904, "median_distance_angstrom": 2.041}, "Si": {"number": 0.365, "median_distance_angstrom": 1.638}, "Y": {"number": 0.567, "median_distance_angstrom": 2.322}}, "Si": {"O": {"number": 4.031, "median_distance_angstrom": 1.638}}, "Y": {"O": {"number": 6.897, "median_distance_angstrom": 2.322}}}, "spectrum": {"note": "Near and below the gap it includes the defect states that so fast a quench leaves.", "photon_energy_ev": [4.6, 5.1, 5.6, 6.1, 6.6, 7.1, 7.6, 8.1, 8.6], "epsilon_2": [0.0, 0.0, 0.03, 0.095, 0.252, 0.447, 0.756, 1.172, 1.636]}, "notes_on_the_results": {"remarks": ["HSE06's highest filled and lowest empty levels at Γ, which may be a defect's, lie 5.44, 5.53, 5.37, 5.21 eV apart in the cells. It puts the six levels on each side of the gap 1.16 eV further apart, on average, than r²SCAN does.", "Tauc's line is fitted to the cells' mean r²SCAN spectrum of independent electrons, raised by that much, where α is 30,000 to 200,000 cm⁻¹. α first reaches 10,000 cm⁻¹ at 6.00 eV and 100,000 cm⁻¹ at 7.30 eV.", "The cells' own indices are 1.698, 1.711, 1.692, 1.666, and those cells' mean density is 3.322 g/cm³."]}, "run_times": ["melt and quench on the learned potential PET-MAD-S 1.6 (with VASP's single points, to correct its pressure), 6 runs (97 to 102 atoms): 5,836 to 8,168 s each on 4 vCPUs (AMD EPYC).", "r²SCAN+rVV10 relaxation in VASP, 6 runs (97 to 102 atoms): 218 to 480 s each on 16 vCPUs (AMD EPYC, Intel Xeon).", "r²SCAN response to a field in VASP, 4 runs (97 to 102 atoms): 741 to 1,125 s each on 16 vCPUs (AMD EPYC, Intel Xeon).", "r²SCAN+rVV10 force constants in VASP, 4 runs (97 to 102 atoms): 361 to 935 s each on 16 vCPUs (AMD EPYC, Intel Xeon).", "r²SCAN+rVV10 elastic constants in VASP, 6 runs (97 to 102 atoms): 665 to 1,577 s each on 16 vCPUs (AMD EPYC, Intel Xeon).", "HSE06 levels in VASP, 4 runs (97 to 102 atoms): 111 to 201 s each on 16 vCPUs (Intel Xeon).", "r²SCAN optical spectrum in VASP, 4 runs (97 to 102 atoms): 427 to 629 s each on 16 vCPUs (AMD EPYC, Intel Xeon)."]}